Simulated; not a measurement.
{"formula": "Ba5TeS4", "space_group": "C2/m", "property": "Bader charges", "method": {"name": "r²SCAN+rVV10, with Bader's analysis of the density", "program": "our DFT code", "known_error": "In our tests on over 100 crystals, our DFT code's and VASP's mean charges of an element differed by 0.01 e in the median, and by about 0.3 e at most, in perchlorates, where our DFT code's match a calculation with all the electrons."}, "notes": ["A Bader charge is not an oxidation state: in a salt it's usually smaller, and in an alloy it also counts how the atoms share the space.", "Our own script averages the atoms' charges, and gives any maximum of the density on a bond between two like atoms of a non-metal or metalloid to those atoms.", "The values leave out spin–orbit coupling.", "The remaining notes are on the crystal's structure and ground state.", "The gap in r²SCAN+rVV10 is typically 20 to 30% too narrow, by our tests.", "With spin–orbit coupling a gap in r²SCAN+rVV10 is usually too narrow, so it needn't be nearer the real one than the gap without."], "structure": {"cell": {"a": 15.266, "b": 4.602, "c": 11.308, "beta": 119.46}, "sites": [["Ba", "2a", 0, 0, 0], ["Ba", "4i", 0.2048, 0, 0.8124], ["Ba", "4i", 0.3913, 0, 0.6101], ["Te", "2c", 0, 0, 0.5], ["S", "4i", 0.2019, 0, 0.2937], ["S", "4i", 0.4029, 0, 0.0996]], "relaxed_in": "r²SCAN+rVV10", "starting_structure": "a calculated one from the Alexandria database"}, "values": {"mean_charges_e": {"Ba": 1.45, "Te": -1.37, "S": -1.47}, "mean_basin_volumes_Å3": {"Ba": 28.2, "Te": 50.7, "S": 38.5}}, "ground_state": {"method": "r²SCAN+rVV10", "program": "our DFT code", "energy_above_hull_meV_per_atom": 28, "magnetic_order": "none"}, "run_times": {"this_property": ["Our DFT code, r²SCAN+rVV10 single point with Bader charges (10 atoms, 108 k-points): 58 s on 4 vCPUs (Intel Xeon)."]}}